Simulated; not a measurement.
{"formula": "Ba5Gd8Co4O21", "space_group": "I4/m", "property": "Bader charges", "method": {"name": "r²SCAN+U (U = 2.3 eV on Co), with Bader's analysis of the density", "program": "our DFT code", "known_error": "In our tests on over 100 crystals, our DFT code's and VASP's mean charges of an element differed by 0.01 e in the median, and by about 0.3 e at most, in perchlorates, where our DFT code's match a calculation with all the electrons."}, "notes": ["A Bader charge is not an oxidation state: in a salt it's usually smaller, and in an alloy it also counts how the atoms share the space.", "Our own script averages the atoms' charges, and gives any maximum of the density on a bond between two like atoms of a non-metal or metalloid to those atoms.", "The remaining notes are on the crystal's structure and ground state.", "In our tests on oxides, the gap in r²SCAN with a U missed measured ones by 0.5 eV on average, and was about as often too wide as too narrow.", "r²SCAN+U can choose the wrong magnetic order, or give one to a crystal that really has none."], "structure": {"cell": {"a": 13.887, "c": 5.772}, "sites": [["Ba", "2a", 0, 0, 0], ["Ba", "8h", 0.138, 0.4647, 0], ["Gd", "8h", 0.1663, 0.7515, 0], ["Gd", "8h", 0.3565, 0.589, 0], ["Co", "8h", 0.0412, 0.25, 0], ["O", "2b", 0, 0, 0.5], ["O", "8h", 0.036, 0.6278, 0], ["O", "16i", 0.0467, 0.8207, 0.2478], ["O", "16i", 0.1464, 0.2597, 0.2436]], "relaxed_in": "r²SCAN+U (U = 2.3 eV on Co)", "starting_structure": "a measured one from the Crystallography Open Database"}, "values": {"mean_charges_e": {"Ba": 1.53, "Gd": 2.09, "Co": 1.26, "O": -1.4}, "mean_basin_volumes_Å3": {"Ba": 23.5, "Gd": 14.0, "Co": 9.9, "O": 13.7}}, "ground_state": {"method": "r²SCAN+U", "program": "our DFT code", "energy_above_hull_meV_per_atom": 0, "magnetic_order": "antiferromagnetic"}, "run_times": {"this_property": ["Our DFT code, r²SCAN+U single point with Bader charges (76 atoms, 40 k-points, spin-polarised): 4.5 min on 16 vCPUs (AMD EPYC)."]}}